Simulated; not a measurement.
{"formula": "YF3", "space_group": "Pm-3m", "property": "band gap under pressure", "method": {"name": "r²SCAN, from cells of slightly less and more volume with the shape and atoms relaxed, at 0 K", "program": "dft", "known_error": "In our tests of r²SCAN on nine mostly stiff crystals without moments, the gap's dE/d ln V was on average 1.0 eV from the measured one and its dE/dP 7 meV per GPa, though a soft crystal's error per GPa can be many times that."}, "notes": ["The remaining notes are on the crystal's structure and ground state.", "A real form can lie above another if it is made at high pressure or temperature. DFT can also misrank two forms, as r²SCAN puts rutile above anatase, and hcp Co above bcc.", "The gap of a halide in r²SCAN is typically 25 to 35% too narrow, by our tests."], "caution": "Some of these results are doubtful; see the notes after them.", "structure": {"cell": {"a": 4.352}, "sites": [["Y", "1a", 0, 0, 0], ["F", "3d", 0.5, 0, 0]], "relaxed_in": "r²SCAN", "starting_structure": "a calculated one from the Alexandria database"}, "values": {"gap_slope_with_pressure_meV_per_GPa": 30.8, "gap_slope_with_log_volume_eV": -2.39, "least_direct_gap_slope_with_log_volume_eV": null, "hydrostatic_bulk_modulus_GPa": 77.6}, "ground_state": {"method": "r²SCAN", "program": "dft", "energy_above_hull_meV_per_atom": 111, "band_gap_eV": 7.99, "magnetic_order": "none"}, "notes_on_the_results": {"notes": ["With 2% less and more volume (steps of 0.02 in ln V), and the shape and atoms relaxed, the pressure changes by +1.62 and −1.48 GPa, which is a bulk modulus of 77.6 GPa.", "The r²SCAN gap changes by +47 meV when squeezed and by −48 meV when stretched, so dE/d ln V is −2.39 eV and dE/dP is 30.8 meV per GPa.", "The least direct gap changes by +40 meV when squeezed and by −62 meV when stretched. Those make no single slope. The squeezed side alone gives a dE/d ln V of −1.98 eV and the stretched side −3.12, and neither counts as a result.", "The remaining notes are on the crystal's structure and ground state.", "The crystal lies 111 meV per atom above another structure of this formula, a measured one (COD 4124705) in space group Pnma."]}, "run_times": {"this_property": ["r²SCAN relaxation in a fixed cell, 3 runs (4 atoms, 500 k-points, 1 step): 6 s each on 4 vCPUs (AMD EPYC), summing to 18 s.", "r²SCAN single point with band energies, 3 runs (4 atoms, 108 k-points, bands at 20 k-points): 5 s each on 4 vCPUs (AMD EPYC), summing to 15 s.", "Together these used 2.2 vCPU-minutes."]}}